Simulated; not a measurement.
{"title": "A matched pair for the selective deposition of HfO₂: HfCl₄, with Si(nBu)(OH)₃ as the inhibitor, on Cu(111) and on HfO₂", "precursor": "HfCl₄ [hafnium tetrachloride]", "inhibitor": "Si(nBu)(OH)₃ [butyltrihydroxysilane]", "co-reactant": "H₂O [water]", "series": ["Selective deposition: HfCl₄ [hafnium tetrachloride], after each inhibitor, on two surfaces. The first is bare Cu(111), and the second is amorphous HfO₂ with 6.7 OH per nm²"], "method": "Plane-wave PAW DFT, on periodic slabs. Learned potentials quenched any glass and proposed the poses and paths, and r²SCAN+rVV10 refined the lowest, so it gives the structures, bond lengths and charges. The other functionals' energies are single points on those structures, with hybrids only where the slab has a gap. A lower pose or path may exist, and only a few sorts of first reaction were searched. On a layer those were up to three sorts at what is left of the surface, and one attack on the inhibitor.", "known_errors": "Such calculations failed our test of whether they predict a measured selectivity. A kinetic rule, which we fixed beforehand, turned their energies into a call of growth on one surface, on the other, or with no selectivity. It was right for 22 of 50 published cases (44%), where always saying “no selectivity” is right for 25. Of the 25 selective cases it got 6 and had 3 backwards, and it called 9 of the other 25 selective. Where all the functionals agreed it was right for 19 of 38. On 24 further cases it got 11, as does that same guess. This tests the slabs, the energies and that rule together, and says nothing of any one energy's accuracy. The simpler comparisons of rates that are given here weren't tested themselves, and neither they nor the methods' agreement should be read as a forecast of whether or where a film grows. Each surface is one small, ideal patch, which is taken to stay as it is. A rate is that of the most reactive site that was found, however scarce, so a face with few such sites can seem as reactive as one with many. Steps, grain boundaries, dirt, later reactions, the precursor's decomposition in the gas and the growth of nuclei are left out, so a ratio of first steps' rates isn't a film's selectivity. This method's transition states missed our check against measurements: r²SCAN+rVV10 put 18 of 19, mostly of small molecules on silicon and metals, lower against the gas than experiments do, and was off by 0.38 eV on average (76% of their mean size, or 3.7 decades in a rate at 250 °C), and rev-vdW-DF2 by 0.30 eV (59%). A second check judged r²SCAN+rVV10's mean errors by pass marks that we fixed beforehand. Its measurements are mostly of small molecules, and its desorptions mostly of weakly bound ones, near 200 K. The 55 free-energy barriers to desorption from metals were 22% off, mostly too high, which passes, but is no better than guessing one value for all (rev-vdW-DF2 was 30% off, mostly too low, and misses). Without Au and Ag r²SCAN+rVV10's error is 32%, which would miss. The 31 on bare oxides and graphite were 18% off, which passes (rev-vdW-DF2 was 29% off, and misses). The 20 prefactors of desorption were 1.5 decades off, mostly too high, which only just passes, but is no better than guessing one value for all. The 16 free-energy barriers to a first reaction on metals were 26% off, mostly too low, which misses (rev-vdW-DF2 was 26% off, mostly too low, and misses). The 14 free-energy barriers to a layer's decomposition on metals were 51% off, mostly too high, which misses, and is no better than guessing one value for all (rev-vdW-DF2 was 50% off, and misses). The worst was four times too high, in a perfect layer that left its fragments no free site, and 3 more layers gave no value. The 10 chances that a precursor reacts at a collision were 4.2 decades off, too high in 8, which misses, and is no better than guessing one value for all (rev-vdW-DF2 was 4.0 decades off, too high in 8, and misses). About half of those references are our estimates from the dose that saturates a face, whereas the calculation is for its best site. The 12 chances that H₂ or CH₄ reacts at a collision with a metal were 1.6 decades off, too high in 12, which passes (rev-vdW-DF2 was 1.0 decades off, too high in 10, and passes). The 43 full layers' densities were 27% off, which misses. On metals the outcome was right for 42 of 43 molecules that react on heating, and 18 of 27 that leave whole, which misses. Another 5 of its slowest cases hadn't ended. No rate was checked for a precursor of Mo, Ru or Hf, on a native oxide, or for any precursor on a layer.", "definitions": "Energies are electronic ones, in eV, with no zero-point term. A binding energy, a top and a reaction energy count from the surface and the molecule apart, and are negative where they lie lower. A reaction's top is its highest saddle, or what stands in for one, and its products may lie higher still. Its barrier is that top above the whole molecule's bound state, as it's given. No barrier was searched between that state and the gas or a path's start, so the desorption barrier is taken as the binding's size. A reaction's values are those of the site where its path was followed, and its product may lie lower at another. A table of the fastest reaction's rates takes each method's own fastest at each temperature. But on a layer each reaction's way in from the gas was followed too, and gives the top where it's the harder step. A layer's loss counts from the intact layer, with any co-reactant apart. It's that of one of the better-held molecules, so a weaker one may go sooner, and the last ones later. A method that has no value for it is given r²SCAN+rVV10's in the fates. Those and the uptakes are a freshly dosed layer's, before any co-reactant. A star marks what is bound to the surface, and ·H a molecule or ligand that has taken up a hydrogen.", "rates": {"about": "Rates are by transition-state theory, from each named method's energies on r²SCAN+rVV10's structures, with a value for each temperature. The spread is the range of the methods' logarithms. rev-vdW-DF2 and optB88-vdW are close kin, so their agreement shows little. Gases are ideal, with their translation, rigid rotation, symmetry number and spin. Calculated vibrations are r²SCAN+rVV10's harmonic ones, of the whole molecule and of the surface's light atoms that it engages. A small imaginary one counts as real, and any under 50 cm⁻¹ is raised to that. Vibrations from the clean face are r²SCAN+rVV10's harmonic ones for the same sort of state without the inhibitor, so they leave out any entropy that crowding takes. Estimated vibrations come from a rule of ours, which turns a gas's rigid motions into soft vibrations and is fitted to calculated ones, so their prefactors are only typical ones. On 919 calculated states, most of them outside that fit, it misses the free energy's thermal part by 12% on average (about 13-fold in a rate at 280 °C), and by far more with bulky ligands, so it's shifted to match a like calculated state where there is one. Every site is taken to cover 0.2 nm², to match the calculated one, to ignore its neighbours and to trap each molecule that strikes it while it's empty. Desorption follows from that by detailed balance. “At once” marks a constant over kT/h, about 10¹³ s⁻¹, where this theory fails and no spread is given. A reaction's rate is how fast an unreacted site is converted for good, if that were its only reaction. A product can fall back until its by-product leaves, or until a further step uses it up, which is assumed to take a second. Only the time that a site spends unreacted is counted, so a rate can exceed that step's. A layer's group that leaves as a molecule counts as lost only once it's in the gas. An H atom that splits off an arriving molecule on a metal is assumed not to return. The rate includes the wait for a molecule, so it can't exceed the collisions, and methods that all reach that limit may still differ on the barrier. Tunnelling, other conformers and a weakly bound molecule's free gliding are left out, so the spread isn't the whole error. These are single steps on an ideal face, and not rates of growth.", "celsius": [150, 250, 350], "pressures_Pa": {"inhibitor": 100, "co-reactant": 100}}, "surfaces": {"Cu(111)": {"is": "bare Cu(111)", "work_function_eV": {"r²SCAN+rVV10": 4.93}}, "HfO₂": {"is": "amorphous HfO₂ with 6.7 OH per nm²", "note": "This is one patch of 1.2 nm² of one glass, whose sites differ from each other and from other patches'.", "slab's_band_edges_from_the_vacuum_eV": {"r²SCAN+rVV10": {"highest_filled": -5.69, "lowest_empty": -1.4}, "HSE06-D3(BJ)": {"highest_filled": -6.39, "lowest_empty": -1.07}}}}, "precursor_on_the_clean_surfaces": {"Cu(111)": {"cell": "0.88 nm², 64 atoms before the gas, 4×4 k-points and 510 eV", "whole_molecule": {"held_by": "4 bonds between its Hf and the face's Cu and 3 bonds between its Cl and the face's Cu", "shortest_distances_Å": {"its Hf to the face's Cu": 2.51, "its Cl to the face's Cu": 2.43}, "its_most_stretched_bond": "Hf–Cl, by 8%", "bader_charge_of_the_bound_molecule_e": -0.3, "binding_energy_eV": {"r²SCAN+rVV10": -1.24, "rev-vdW-DF2": -0.72, "optB88-vdW": -0.78, "spread": "0.52 eV (42%)"}, "vibrations": "calculated", "desorption": {"log10_prefactor_per_second_at_250_C": 16.5, "log10_rate_constant_per_second": {"r²SCAN+rVV10": [3.0, 5.6, 7.4], "rev-vdW-DF2": [9.2, 10.6, 11.6], "optB88-vdW": [8.5, 10.1, 11.1], "spread": [6.2, 5.0, 4.2]}}}, "fastest_reaction_by_r²SCAN+rVV10_at_250_C": {"equation": "HfCl₄ → HfCl₃* + Cl*", "doubts": ["Some of these results are doubtful; see the notes after them."], "sort": "scission of its Hf–Cl bond", "lengths_at_its_top_Å": {"Hf–Cl, parting": 2.95}, "bader_charge_of_the_gas's_atoms_at_its_end_e": -0.21, "reaction_energy_eV": {"r²SCAN+rVV10": -1.19, "rev-vdW-DF2": -0.71, "optB88-vdW": -0.77, "spread": "0.48 eV (40%)"}, "vibrations": "calculated", "log10_prefactor_per_second_at_250_C": 12.8, "notes_on_the_results": {"doubts": ["By r²SCAN+rVV10 at 250 °C its product mostly falls back, so its rate rests on the assumed further step, and would be higher if that is quicker, as when its parts move apart on the metal or one of them desorbs."]}}}, "HfO₂": {"cell": "1.19 nm², 105 atoms before the gas, 1×1 k-points and 540 eV", "whole_molecule": {"held_by": "2 bonds between its Hf and the face's O, 1 bond between its Cl and the face's Hf and 2 hydrogen bonds between its Cl and the face's H", "shortest_distances_Å": {"its Hf to the face's O": 2.13, "its Cl to the face's Hf": 2.75, "its Cl to the face's H": 2.24}, "its_most_stretched_bond": "Hf–Cl, by 9%", "bader_charge_of_the_bound_molecule_e": -0.12, "binding_energy_eV": {"r²SCAN+rVV10": -2.85, "rev-vdW-DF2": -2.36, "optB88-vdW": -2.59, "HSE06-D3(BJ)": -3.03, "ωB97M-V": -3.01, "spread": "0.67 eV (24%)"}, "vibrations": "calculated", "desorption": {"log10_prefactor_per_second_at_250_C": 17.6, "log10_rate_constant_per_second": {"r²SCAN+rVV10": [-15.0, -8.7, -4.5], "rev-vdW-DF2": [-9.2, -4.1, -0.6], "optB88-vdW": [-11.9, -6.3, -2.5], "HSE06-D3(BJ)": [-17.2, -10.5, -6.0], "ωB97M-V": [-16.9, -10.3, -5.9], "spread": [8.0, 6.4, 5.4]}}}, "fastest_reaction_by_r²SCAN+rVV10_at_250_C": {"equation": "O–H* + HfCl₄ → O–HfCl₃* + HCl", "sort": "exchange of its Cl with the face's O–H", "lengths_at_its_top_Å": {"O–H, parting": 1.39, "H–Cl, forming": 1.43, "Hf–O, forming": 1.88}, "reaction_energy_with_the_by_product_in_the_gas_eV": {"r²SCAN+rVV10": -1.53, "rev-vdW-DF2": -1.23, "optB88-vdW": -1.38, "HSE06-D3(BJ)": -1.68, "ωB97M-V": -1.65, "spread": "0.45 eV (29%)"}, "desorption_barrier_of_the_by_product_eV": {"r²SCAN+rVV10": 0.39, "rev-vdW-DF2": 0.37, "optB88-vdW": 0.41, "HSE06-D3(BJ)": 0.42, "ωB97M-V": 0.34, "spread": "0.08 eV (21%)"}, "vibrations": "calculated", "log10_prefactor_per_second_at_250_C": 12.5}, "other_reactions": [{"equation": "HfCl₄ → HfCl₃* + Cl*", "r²SCAN+rVV10": {"reaction_energy_eV": -2.65}, "notes_on_the_results": {"doubts": ["At 250 °C its product mostly falls back."]}}]}}, "inhibitor_on_the_clean_surfaces": {"Cu(111)": {"cell": "0.88 nm², 64 atoms before the gas, 4×4 k-points and 540 eV", "doubts": ["Some of these results are doubtful; see the notes after them."], "whole_molecule": {"held_by": "1 bond between its O and the face's Cu", "shortest_distances_Å": {"its O to the face's Cu": 2.18}, "bader_charge_of_the_bound_molecule_e": -0.07, "binding_energy_eV": {"r²SCAN+rVV10": -1.12, "rev-vdW-DF2": -0.82, "optB88-vdW": -0.99, "spread": "0.30 eV (27%)"}, "vibrations": "calculated", "desorption": {"log10_prefactor_per_second_at_250_C": 18.1, "log10_rate_constant_per_second": {"r²SCAN+rVV10": [5.4, 7.9, 9.5], "rev-vdW-DF2": [9.0, 10.7, 11.9], "optB88-vdW": [6.9, 9.1, 10.5], "spread": [3.6, 2.8]}}}, "fastest_reaction_by_r²SCAN+rVV10_at_250_C": {"equation": "Si(nBu)(OH)₃ → C₄H₁₁O₃Si* + H*, by O–H scission", "doubts": ["Some of these results are doubtful; see the notes after them."], "sort": "scission of its O–H bond", "lengths_at_its_top_Å": {"O–H, parting": 1.44}, "bader_charge_of_the_gas's_atoms_at_its_end_e": -0.98, "vibrations": "calculated", "log10_prefactor_per_second_at_250_C": 12.4, "notes_on_the_results": {"doubts": ["By r²SCAN+rVV10 at 250 °C its H could return within a second, so its rate holds only if that H is carried off.", "On its path the molecule comes near its periodic image, so the values include that contact."]}}, "other_reactions": [{"equation": "Si(nBu)(OH)₃ → Si(nBu)(OH)₂* + OH*", "doubts": ["Some of these results are doubtful; see the notes after them."], "notes_on_the_results": {"doubts": ["At 250 °C its product mostly falls back.", "Its reaction energy is that of a lower form of the product, to which no way was calculated."]}}, {"equation": "Si(nBu)(OH)₃ → C₄H₁₁O₃Si* + H*, by C–H scission", "doubts": ["Some of these results are doubtful; see the notes after them."], "notes_on_the_results": {"doubts": ["On its path the molecule comes near its periodic image, so the values include that contact.", "Its reaction energy is that of a lower form of the product, to which no way was calculated."]}}], "notes_on_the_results": {"doubts": ["The bound molecule comes within 2.8 Å of its periodic image, so its energy includes that contact."]}}, "HfO₂": {"cell": "1.19 nm², 105 atoms before the gas, 1×1 k-points and 540 eV", "whole_molecule": {"held_by": "1 bond between its O and the face's Hf, 3 hydrogen bonds between its H and the face's O and 1 hydrogen bond between its O and the face's H", "shortest_distances_Å": {"its O to the face's Hf": 2.37, "its H to the face's O": 1.63, "its O to the face's H": 2.23}, "its_most_stretched_bond": "O–H, by 4%", "bader_charge_of_the_bound_molecule_e": -0.03, "binding_energy_eV": {"r²SCAN+rVV10": -1.96, "rev-vdW-DF2": -1.64, "optB88-vdW": -1.92, "HSE06-D3(BJ)": -2.01, "ωB97M-V": -1.97, "spread": "0.37 eV (19%)"}, "vibrations": "calculated", "desorption": {"log10_prefactor_per_second_at_250_C": 20.5, "log10_rate_constant_per_second": {"r²SCAN+rVV10": [-1.9], "rev-vdW-DF2": [1.9, 5.5, 7.9], "optB88-vdW": [-1.4, 2.8, 5.7], "HSE06-D3(BJ)": [2.0, 4.9], "ωB97M-V": [-1.9]}}}, "fastest_reaction_by_r²SCAN+rVV10_at_250_C": {"equation": "OH* + Si(nBu)(OH)₃ → C₄H₁₁O₃Si* + H₂O", "sort": "condensation of its O–H with the face's O–H group", "lengths_at_its_top_Å": {"O–H, parting": 1.09, "H–O, forming": 1.37, "Hf–O, forming": 2.26}, "reaction_energy_with_the_by_product_in_the_gas_eV": {"r²SCAN+rVV10": -1.0, "rev-vdW-DF2": -0.78, "optB88-vdW": -1.02, "HSE06-D3(BJ)": -1.18, "ωB97M-V": -1.1, "spread": "0.40 eV (40%)"}, "desorption_barrier_of_the_by_product_eV": {"r²SCAN+rVV10": 1.08, "rev-vdW-DF2": 0.91, "optB88-vdW": 1.0, "HSE06-D3(BJ)": 0.95, "ωB97M-V": 1.1, "spread": "0.19 eV (18%)"}, "vibrations": "calculated and estimated", "log10_prefactor_per_second_at_250_C": 12.8, "notes_on_the_results": {"doubts": ["A path with a saddle 0.31 eV lower was passed over, for its poorer product or its other stages."]}}, "other_reactions": [{"equation": "Si(nBu)(OH)₃ → C₄H₁₁O₃Si* + H*, by O–H scission", "doubts": ["Some of these results are doubtful; see the notes after them."], "notes_on_the_results": {"doubts": ["At 250 °C its product mostly falls back.", "Its product is only a shoulder just past the saddle, and no settled form of it was found."]}}, {"equation": "Si(nBu)(OH)₃ → Si(nBu)(OH)₂* + OH*", "notes_on_the_results": {"doubts": ["At 250 °C its product mostly falls back."]}}]}}, "inhibitor_layers": {"Cu(111)": {"form": "a layer of SiC₄H₁₁O₃ from Si(nBu)(OH)₃, held by O–Cu bonds (Si(nBu)(OH)₃ → SiC₄H₁₁O₃* + ½ H₂)", "molecules_in_the_cell": 8, "molecules_per_nm2": 5.4, "height_Å": 8.9, "bonds_to_the_face": {"O–Cu": {"mean_Å": 2.07}}, "share_of_the_face_hidden_from_above": 1.0, "widest_opening_from_above_Å": 0.0, "widest_opening_with_one_missing_Å": 2.2, "energy_of_adding_the_first_eV": {"r²SCAN+rVV10": -1.2, "optB88-vdW": -0.9}, "loss_by_heat": {"doubts": ["Some of these results are doubtful; see the notes after them."], "vibrations": "calculated and estimated", "log10_rate_of_crossing_its_top_per_molecule_per_second": {"r²SCAN+rVV10": [-21.0, -14.4, -9.9], "rev-vdW-DF2": [-20.4, -13.9, -9.4], "optB88-vdW": [-20.7, -14.2, -9.7], "spread": [0.6, 0.5, 0.5]}, "notes_on_the_results": {"doubts": ["By r²SCAN+rVV10 at 250 °C its product mostly falls back, so its rate of crossing is an upper limit on its decomposing by this path.", "In C₄H₁₁O₃Si* → C₄H₉* + H₂O₃Si* nothing was followed to the gas. Its products lie where the path ended, which may be far above their lowest places. So the molecule may decompose nearly as fast as it crosses that top."]}}, "loss_by_H₂O": {"equation": "C₄H₁₁O₃Si* + H₂O → Si(nBu)(OH)₃ + OH*", "doubts": ["Some of these results are doubtful; see the notes after them."], "note": "In r²SCAN+rVV10 its top is crossed far faster than this, and the rate is set by the escape of what leaves.", "vibrations": "calculated", "notes_on_the_results": {"doubts": ["Another proposed path, which might be lower, came to nothing in DFT.", "This is of H₂O's binding. No bound state of the whole molecule was found."]}}}, "HfO₂": {"form": "a layer of SiC₄H₁₁O₃ from Si(nBu)(OH)₃, held by O–Hf bonds, in place of some of the face's OH (Si(nBu)(OH)₃ + OH* → SiC₄H₁₁O₃* + H₂O)", "doubts": ["Some of these results are doubtful; see the notes after them."], "molecules_in_the_cell": 5, "molecules_per_nm2": 4.2, "height_Å": 6.1, "bonds_to_the_face": {"O–Hf": {"for_each_molecule": 2.0, "mean_Å": 2.17}, "Si–Hf": {"for_each_molecule": 0.2, "mean_Å": 2.92}}, "hydrogen_bonds": {"the face's O–H to its O": {"for_each_molecule": 0.4, "mean_Å": 1.78}, "its O–H to the face's O": {"for_each_molecule": 0.4}}, "share_of_the_face_hidden_from_above": 0.99, "widest_opening_from_above_Å": 0.8, "face's_protons_left_in_the_cell": {"O–H": 4}, "energy_of_adding_the_first_eV": {"r²SCAN+rVV10": -1.54, "rev-vdW-DF2": -1.24, "optB88-vdW": -1.45, "HSE06-D3(BJ)": -1.78, "ωB97M-V": -1.5, "spread": "0.54 eV (35%)"}, "loss_by_heat": {"equation": "C₄H₁₁O₃Si* + H* → Si(nBu)(OH)₃", "doubts": ["Some of these results are doubtful; see the notes after them."], "note": "In r²SCAN+rVV10 its top is crossed far faster than this, and the rate is set by the escape of what leaves.", "reaction_energy_with_the_by_product_adsorbed_eV": {"rev-vdW-DF2": 0.21, "HSE06-D3(BJ)": 0.31, "ωB97M-V": 0.32}, "reaction_energy_with_the_by_product_in_the_gas_eV": {"r²SCAN+rVV10": 2.53, "rev-vdW-DF2": 2.13, "optB88-vdW": 2.51, "HSE06-D3(BJ)": 2.44, "ωB97M-V": 2.7, "spread": "0.57 eV (23%)"}, "vibrations": "calculated", "log10_rate_per_molecule_per_second": {"r²SCAN+rVV10": [-7.6, -2.0], "rev-vdW-DF2": [-2.9, 4.9], "optB88-vdW": [-7.3, 1.9], "HSE06-D3(BJ)": [-6.5, -1.2], "ωB97M-V": [-9.5, -3.6, 0.4]}, "notes_on_the_results": {"doubts": ["The layer is crowded, in that its weakest molecule gains 1.0 eV less than a lone one in r²SCAN+rVV10. Any one molecule's loss can relieve that, so a fast loss may only thin the layer."]}}, "loss_by_H₂O": {"equation": "C₄H₁₁O₃Si* + H₂O → Si(nBu)(OH)₃ + OH*", "doubts": ["Some of these results are doubtful; see the notes after them."], "vibrations": "calculated", "notes_on_the_results": {"doubts": ["Another proposed path, which might be lower, came to nothing in DFT.", "A stretch of its way has no located saddle, and a higher one may lie there.", "The layer is crowded, in that its weakest molecule gains 1.0 eV less than a lone one in r²SCAN+rVV10. Any one molecule's loss can relieve that, so a fast loss may only thin the layer."]}}, "notes_on_the_results": {"doubts": ["A proton moved as the first molecule relaxed, so that its energy is that of SiC₄H₁₀O₃, and not quite its equation's.", "Its first molecule's energy is -1.54 eV in r²SCAN+rVV10, where the separate calculation of its reactions on the clean face gave -1.00, at another site or in another pose or cell."]}}}, "precursor_on_a_full_layer": {"Cu(111)": {"cell": "1.48 nm², with 260 atoms in the slab and its layer, 2×2 k-points and a cutoff of 540 eV", "not_searched": ["The products of an attack at the O that anchors the inhibitor, with a ligand going to the face's Cu didn't keep their bonds as DFT relaxed them."], "whole_molecule": {"held_by": "no bond or hydrogen bond, going by distances", "shortest_distances_Å": {"its Hf to an inhibitor's H": 3.16}, "height_of_its_Hf_above_the_undisturbed_layer's_highest_heavy_atom_Å": 3.1, "bader_charge_of_the_bound_molecule_e": 0.01, "binding_energy_eV": {"r²SCAN+rVV10": -0.32, "optB88-vdW": -0.37}, "vibrations": "estimated", "desorption": {"log10_rate_constant_per_second": {"r²SCAN+rVV10": ["at once", "at once", "at once"], "rev-vdW-DF2": ["at once", "at once", "at once"], "optB88-vdW": ["at once", "at once", "at once"]}}}, "fastest_reaction_by_r²SCAN+rVV10_at_250_C": {"doubts": ["Some of these results are doubtful; see the notes after them."], "sort": "scission of its Hf–Cl bond", "vibrations": "from the clean face and estimated", "log10_prefactor_per_second_at_250_C": 13.1, "notes_on_the_results": {"doubts": ["A constrained structure stands in for its transition state, so its rate is rough. By r²SCAN+rVV10 at 250 °C its product mostly falls back, so its rate rests on the assumed further step, and would be higher if that is quicker.", "Its top is a structure with the whole precursor held where its way in between the inhibitors was hardest in the learned potential. That top, and so the barrier, are those of getting in between the inhibitors, and not of the change in bonds.", "The search met a form of the layer that lies 0.34 eV below the one that it was given, and its energies count from that.", "Other bonds changed too, or an inhibitor was pushed up, and the energies include that."]}}, "notes_on_the_results": {"doubts": ["The search met a form of the layer that lies 0.34 eV below the one that it was given, and its energies count from that."]}}, "HfO₂": {"note": "These take the layer as given, though r²SCAN+rVV10 doesn't show it to stay at 350 °C.", "cell": "1.19 nm², with 190 atoms in the slab and its layer, 1×1 k-points and a cutoff of 540 eV", "doubts": ["Some of these results are doubtful; see the notes after them."], "whole_molecule": {"held_by": "no bond or hydrogen bond, going by distances", "shortest_distances_Å": {"its Hf to an inhibitor's H": 3.17}, "height_of_its_Hf_above_the_undisturbed_layer's_highest_heavy_atom_Å": 0.2, "bader_charge_of_the_bound_molecule_e": 0.01, "binding_energy_eV": {"r²SCAN+rVV10": -0.57, "rev-vdW-DF2": -0.45, "optB88-vdW": -0.7, "HSE06-D3(BJ)": -0.64, "ωB97M-V": -0.67, "spread": "0.25 eV (44%)"}, "vibrations": "estimated", "desorption": {"log10_prefactor_per_second_at_250_C": 16.5, "log10_rate_constant_per_second": {"r²SCAN+rVV10": [11.0, 12.1, 12.8], "rev-vdW-DF2": [12.4, "at once", "at once"], "optB88-vdW": [9.5, 10.8, 11.7], "HSE06-D3(BJ)": [10.1, 11.4, 12.2], "ωB97M-V": [9.8, 11.1, 12.0], "spread": [2.9, null, null]}}}, "other_reactions": [{"equation": "O–H* + HfCl₄ → O–HfCl₃* + HCl", "doubts": ["Some of these results are doubtful; see the notes after them."], "r²SCAN+rVV10": {"reaction_energy_with_the_by_product_in_the_gas_eV": 0.17}, "notes_on_the_results": {"doubts": ["Its saddle wasn't followed down to the reactants and the products.", "In the learned potential its products didn't keep the equation's bonds while they lay together on the surface, so only their energy apart is given.", "The search met a form of the layer that lies 0.22 eV below the one that it was given, and its energies count from that.", "Other bonds changed too, or an inhibitor was pushed up, and the energies include that."]}}], "notes_on_the_results": {"doubts": ["The search met a form of the layer that lies 0.22 eV below the one that it was given, and its energies count from that.", "Other bonds changed too, or an inhibitor was pushed up, and the energies include that."]}}}, "precursor_on_a_layer_with_one_molecule_missing": {"HfO₂": {"note": "These take the layer as given, though r²SCAN+rVV10 doesn't show it to stay at 350 °C.", "cell": "1.19 nm², with 173 atoms in the slab and its layer, 1×1 k-points and a cutoff of 540 eV", "whole_molecule": {"held_by": "bonding of its Hf to an inhibitor's O and hydrogen bonding of its Cl to an inhibitor's H", "shortest_distances_Å": {"its Cl to an inhibitor's H": 2.05, "its Hf to an inhibitor's O": 2.3}, "height_of_its_Hf_above_the_undisturbed_layer's_highest_heavy_atom_Å": -1.5, "bader_charge_of_the_bound_molecule_e": -0.04, "binding_energy_eV": {"rev-vdW-DF2": -1.36, "optB88-vdW": -1.63, "HSE06-D3(BJ)": -1.69, "ωB97M-V": -1.77}, "vibrations": "estimated", "desorption": {"log10_prefactor_per_second_at_250_C": 17.3, "log10_rate_constant_per_second": {"r²SCAN+rVV10": [-1.9, 4.3], "rev-vdW-DF2": [1.0, 4.1, 6.2], "optB88-vdW": [-2.2, 4.1], "HSE06-D3(BJ)": [-3.0, 0.9, 3.5], "ωB97M-V": [-3.9, 0.1, 2.9]}}}, "other_reactions": [{"equation": "[C₄H₁₀O₃Si]H* + HfCl₄ → [C₄H₁₀O₃Si]HfCl₃* + HCl, where the inhibitor's group is in square brackets", "doubts": ["Some of these results are doubtful; see the notes after them."], "r²SCAN+rVV10": {"reaction_energy_with_the_by_product_in_the_gas_eV": -0.11}, "notes_on_the_results": {"doubts": ["Its saddle wasn't followed down to the reactants and the products.", "In the learned potential its products didn't keep the equation's bonds while they lay together on the surface, so only their energy apart is given.", "The search met a form of the layer that lies 0.33 eV below the one that it was given, and its energies count from that."]}}], "notes_on_the_results": {"doubts": ["The search met a form of the layer that lies 0.33 eV below the one that it was given, and its energies count from that."]}}}}